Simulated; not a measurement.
{"formula": "Tl2Ge3Br8", "space_group": "C2/m", "property": "band gap", "method": {"name": "HSE06, without phonons or spin–orbit coupling, but for the values that name the coupling", "program": "dft", "known_error": "In our tests on 31 oxides and halides of Zn, Cd, Ga, In, Ge, Sn or Sb, HSE06's gap was nearly always narrower than the measured one, by 0.55 eV on average."}, "notes": ["The change that spin–orbit coupling makes to the gap is from HSE06 made self-consistent with it.", "In our tests on five halides of Tl or Pb, HSE06's gap with the coupling was 0.4 to 1.0 eV narrower than the measured one.", "Coordinates of k are in the reciprocal axes of the conventional cell."], "values": {"band_gap_eV": 2.89, "gap_type": "indirect", "valence_top_at": "Γ", "conduction_bottom_at": "zone-boundary point k = (1, 0, 0)", "least_direct_gap_eV": 2.99, "least_direct_gap_at": "Γ", "band_gap_with_spin_orbit_eV": 2.8, "least_direct_gap_with_spin_orbit_eV": 2.92}, "structure": {"cell": {"a": 15.786, "b": 7.978, "c": 7.181, "beta": 107.15}, "sites": [["Tl", "4i", 0.2541, 0, 0.8231], ["Ge", "2a", 0, 0, 0], ["Ge", "4h", 0, 0.2581, 0.5], ["Br", "4i", 0.1143, 0, 0.3825], ["Br", "4i", 0.3931, 0, 0.5578], ["Br", "8j", 0.1014, 0.249, 0.8926]], "relaxed_in": "r²SCAN+rVV10", "starting_structure": "a calculated one from the Alexandria database"}, "ground_state": {"method": "r²SCAN+rVV10", "program": "dft", "energy_above_hull_meV_per_atom": 55, "band_gap_eV": 2.43, "band_gap_with_spin_orbit_eV": 2.34, "magnetic_order": "none"}, "run_times": {"this_property": ["HSE06 single point with band energies, 2 runs (13 atoms): 16 s (12 k-points, bands at 1 k-point) and 26 s (30 k-points, bands at 6 k-points) on 16 vCPUs (Intel Xeon).", "HSE06+SOC single point with band energies (13 atoms, 12 k-points, bands at 1 k-point): 84 s on 32 vCPUs (Intel Xeon).", "Together these used 56 vCPU-minutes."]}}